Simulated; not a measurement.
{"formula": "Pd2CuZn", "space_group": "P4/mmm", "property": "Bader charges", "method": {"name": "r²SCAN, with Bader's analysis of the density", "program": "our DFT code", "known_error": "In our tests on over 100 crystals, our DFT code's and VASP's mean charges of an element differed by 0.01 e in the median, and by about 0.3 e at most, in perchlorates, where our DFT code's match a calculation with all the electrons."}, "notes": ["A Bader charge is not an oxidation state: in a salt it's usually smaller, and in an alloy it also counts how the atoms share the space.", "Our own script averages the atoms' charges, and gives any maximum of the density on a bond between two like atoms of a non-metal or metalloid to those atoms.", "Electrons between the atoms, as in an electride, count as an atom's unless the density has a maximum there."], "structure": {"cell": {"a": 3.006, "c": 5.982}, "sites": [["Pd", "2g", 0, 0, 0.2498], ["Cu", "1c", 0.5, 0.5, 0], ["Zn", "1d", 0.5, 0.5, 0.5]], "relaxed_in": "r²SCAN", "starting_structure": "a calculated one from the Open Quantum Materials Database"}, "values": {"mean_charges_e": {"Pd": -0.36, "Cu": 0.21, "Zn": 0.51}, "mean_basin_volumes_Å3": {"Pd": 16.1, "Cu": 11.1, "Zn": 10.8}}, "ground_state": {"method": "r²SCAN", "program": "our DFT code", "energy_above_hull_meV_per_atom": 15, "magnetic_order": "none"}, "notes_on_the_results": {"notes": ["The remaining notes are on the crystal's structure and ground state.", "The crystal lies 15 meV per atom above another structure of this formula, one from the Materials Project in space group Fm-3m."]}, "run_times": {"this_property": ["Our DFT code, r²SCAN single point with Bader charges (4 atoms, 3,872 k-points): 25 s on 4 vCPUs (Intel Xeon)."]}}